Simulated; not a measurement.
{"formula": "ZrTi2Ni2Pd2As4", "space_group": "Pm", "property": "Seebeck coefficient against doping and temperature", "of": {"carriers": "electrons"}, "method": {"name": "Boltzmann equation at a constant relaxation time, on r²SCAN's bands with spin–orbit coupling", "program": "The DFT code and BoltzTraP2 26.3.1", "known_error": "In our tests on six undoped semimetals at 300 K, it had the wrong sign in four, and missed the measured coefficients by 9 to 177 μV/K. In later tests with the DFT code on ScAs and WSi₂, whose bands overlap by over 1 eV, it had the right signs, and missed their small coefficients by up to 7 μV/K. Our only test on a doped crystal whose bands overlap by over 0.1 eV in r²SCAN was Cu₃SbSe₄, which is really a semiconductor, and there it missed measured coefficients by up to 340 μV/K."}, "notes": ["BoltzTraP2 interpolated the bands from 656 k-points that symmetry leaves distinct, and misses further points near the edges by about 1 meV.", "Each mass is that of one parabolic band with as many electrons and the same conductivity or Seebeck coefficient. Those are of the electrons alone, and count the undoped crystal's own among them.", "The values without an axis are for grains of all orientations side by side. In so low a symmetry the axes are the conductivity's principal ones, which are found anew at each doping and temperature.", "While one sign of carrier conducts, the coefficient depends on how the relaxation time changes with energy, and not on its length. The second set of values has scattering in proportion to the density of states, which in doped crystals missed measurements by more, nearly always falling short, and sometimes had the wrong sign. Among undoped semimetals it had the measured sign in CoSi, NbP, NbAs, TaAs and ScAs, but on r²SCAN's bands not in Fe₂VAl.", "Doping only moves the Fermi level in the static crystal's bands, which is crude at 10²¹ per cm³. Phonon drag and polarons are left out, and whether the crystal can be so doped or so heated isn't calculated."], "caution": "Some of these results are doubtful; see the notes after them.", "values": {"net_doping_per_cm3": [1e+18, 1e+19, 1e+20, 1e+21], "seebeck_coefficient_microvolt_per_K": {"300 K": [-8, -9, -21, -63], "600 K": [1, 0, -7, -56], "900 K": [3, 2, -1, -31]}, "seebeck_coefficient_with_scattering_by_density_of_states_microvolt_per_K": {"300 K": [13, 13, 15, 22], "600 K": [36, 36, 36, 34], "900 K": [46, 46, 46, 45]}, "seebeck_coefficient_by_axis_microvolt_per_K": {"best conducting": {"300 K": [8, 7, -1, -78], "600 K": [42, 42, 36, -84], "900 K": [50, 50, 47, 19]}, "second": {"300 K": [-33, -35, -54, -33], "600 K": [-37, -38, -47, -15], "900 K": [-32, -32, -37, -65]}, "third": {"300 K": [-4, -5, -18, -85], "600 K": [-42, -42, -45, -81], "900 K": [-67, -67, -68, -76]}}, "conductivity_over_relaxation_time_1e18_per_ohm_m_s": {"300 K": [12, 12, 13, 21], "600 K": [18, 18, 18, 21], "900 K": [23, 22, 22, 23]}, "conductivity_over_relaxation_time_by_axis_1e18_per_ohm_m_s": {"best conducting": {"300 K": [19, 19, 19, 28], "600 K": [26, 26, 25, 25], "900 K": [34, 34, 33, 30]}, "second": {"300 K": [12, 12, 13, 22], "600 K": [18, 18, 18, 25], "900 K": [22, 22, 22, 26]}, "third": {"300 K": [6.7, 6.7, 6.7, 12], "600 K": [9.7, 9.7, 9.9, 13], "900 K": [12, 12, 12, 14]}}, "undoped_seebeck_coefficient_microvolt_per_K": {"300 K": -8, "600 K": 1, "900 K": 3}, "undoped_seebeck_coefficient_with_scattering_by_density_of_states_microvolt_per_K": {"300 K": 13, "600 K": 36, "900 K": 46}, "undoped_seebeck_coefficient_by_axis_microvolt_per_K": {"best conducting": {"300 K": 8, "600 K": 43, "900 K": 50}, "second": {"300 K": -33, "600 K": -37, "900 K": -32}, "third": {"300 K": -4, "600 K": -42, "900 K": -67}}, "undoped_conductivity_over_relaxation_time_1e18_per_ohm_m_s": {"300 K": 12, "600 K": 18, "900 K": 23}, "undoped_conductivity_over_relaxation_time_by_axis_1e18_per_ohm_m_s": {"best conducting": {"300 K": 19, "600 K": 26, "900 K": 34}, "second": {"300 K": 12, "600 K": 18, "900 K": 22}, "third": {"300 K": 6.7, "600 K": 9.7, "900 K": 12}}, "undoped_carriers_of_each_sign_per_cm3": {"300 K": 2e+20, "600 K": 4.3e+20, "900 K": 7.5e+20}, "fermi_level_above_the_conduction_band_bottom_eV": {"300 K": [0.07, 0.07, 0.08, 0.15], "600 K": [0.06, 0.06, 0.06, 0.12], "900 K": [0.04, 0.04, 0.04, 0.1]}, "conductivity_mass_in_electron_masses": {"300 K": [0.91, 0.92, 0.98, 1.5], "600 K": [1.6, 1.6, 1.6, 2.0], "900 K": [2.3, 2.3, 2.4, 2.7]}, "seebeck_mass_in_electron_masses": {"300 K": [1.7, 1.7, 1.8, 2.8], "600 K": [2.4, 2.4, 2.4, 2.6], "900 K": [2.5, 2.5, 2.5, 2.5]}, "highest_power_factor_over_relaxation_time_1e10_W_per_m_K2_s": {"300 K": 8.1, "600 K": 6.6, "900 K": 2.3}, "doping_at_that_power_factor_per_cm3": {"300 K": 1e+21, "600 K": 1e+21, "900 K": 1e+21}, "seebeck_coefficient_at_that_power_factor_microvolt_per_K": {"300 K": -63, "600 K": -56, "900 K": -31}, "overlap_of_these_bands_eV": 0.18}, "structure": {"cell": {"a": 6.373, "b": 3.807, "c": 7.311, "beta": 90.73}, "sites": [["Zr", "1a", 0, 0, 0], ["Ti", "1b", 0.0741, 0.5, 0.6115], ["Ti", "1b", 0.5619, 0.5, 0.4904], ["Ni", "1a", 0.9181, 0, 0.3658], ["Ni", "1b", 0.1602, 0.5, 0.2568], ["Pd", "1a", 0.3809, 0, 0.7406], ["Pd", "1b", 0.6798, 0.5, 0.8756], ["As", "1a", 0.2942, 0, 0.4028], ["As", "1a", 0.792, 0, 0.6622], ["As", "1b", 0.2879, 0.5, 0.946], ["As", "1b", 0.7752, 0.5, 0.208]], "relaxed_in": "r²SCAN", "starting_structure": "a calculated one from the Open Quantum Materials Database"}, "ground_state": {"method": "r²SCAN", "program": "dft", "energy_above_hull_meV_per_atom": 12, "magnetic_order": "none"}, "notes_on_the_results": {"notes": ["The undoped crystal's own electrons and holes change the coefficient by 10 μV/K or more up to 10²¹ per cm³ at 300 K, up to 10²¹ at 600 K and up to 10²¹ at 900 K, and the second set's often at heavier doping and lower temperature too. Those values, of which some even have their sign reversed, hang on the overlap, and on giving electrons and holes the same relaxation time. r²SCAN can close a real gap. HSE06 gives these bands no gap.", "The bands have an overlap of 0.18 eV, against an overlap of 0.18 eV without spin–orbit coupling. A narrow gap or an overlap can change much with the method, and these results with it.", "Within 0.3 eV of their bottom, the conduction bands have minima at the zone-boundary point k = (0, 0, 0.5) (one valley), at the zone-boundary point k = (0.5, 0, −0.5) (one valley, 0.02 eV higher), at the zone-boundary point k = (0, 0.5, 0.5) (one valley, in one spin–orbit branch, 0.16 eV higher) and at the zone-boundary point k = (0, 0.5, 0.5) (one valley, 0.28 eV higher). Here k is in the reciprocal axes of the conventional cell. Valleys with a barrier of under 15 meV between them count as one. Where the coupling parts the spins, a valley that is named for a point may lie beside it.", "If the real crystal has a gap, even HSE06 may leave it too narrow or closed, since the structure was relaxed without one, which can move the bonds that set it.", "The undoped values hang on the overlap, and the coefficient above all on the assumption that electrons and holes have the same relaxation time. At 300 K the two sets disagree even in its sign, so the bands alone don't settle it.", "The highest power factor is sought among the dopings of 10¹⁷ to 10²¹ per cm³ that give the coefficient the carriers' own sign, and leave the Fermi level within 0.5 eV of the overlap. At 300, 600 and 900 K it is still rising at one of those limits. At 300, 600 and 900 K its coefficient is under 100 μV/K in size, so the carriers' own conduction of heat would leave a poor thermoelectric.", "The remaining notes are on the crystal's structure and ground state.", "The ground state's bands, in r²SCAN, touch or overlap only slightly, and that functional can close a real gap."]}, "run_times": {"this_property": ["r²SCAN+SOC single point with band energies, 6 runs (11 atoms, 288 k-points): from 81 s (bands at 129 k-points) to 2.5 min (bands at 145 k-points) on 16 vCPUs (AMD EPYC), summing to 10 min.", "BoltzTraP2, band interpolation and Boltzmann transport (11 atoms, 24 bands, 656 irreducible k-points): 50 s on 4 vCPUs (AMD EPYC).", "BoltzTraP2, band interpolation and search for valleys (11 atoms, 24 bands, 656 irreducible k-points): 33 s on 4 vCPUs (AMD EPYC).", "Together these used 2.8 vCPU-hours."]}}